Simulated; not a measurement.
{"formula": "LiAgZn2F6", "space_group": "C2/c", "property": "effective masses", "method": {"name": "r²SCAN without spin–orbit coupling or phonons, as the bare bands' conductivity masses, averaged over each edge's carriers at 300 K", "program": "The DFT code and BoltzTraP2 26.3.1", "known_error": "We have no test on bands as narrow as its holes', whose masses depend strongly on the functional, and whose real carriers often hop as small polarons, while in our tests the electrons' masses of 12 semiconductors were 8% off HSE06's."}, "notes": ["A carrier's mass is the harmonic mean over directions.", "The distance to the next band is the least at one k-point, among the states within 0.1 eV of the edge.", "A density-of-states mass gives the effective density of states at 300 K, and can lie under the conductivity mass where a band isn't parabolic.", "Values are capped at 50 mₑ. A heavier mass is only rough, and the interpolation's noise can make it far too light.", "Coordinates of k are in the reciprocal axes of the conventional cell.", "The remaining notes are on the crystal's structure and ground state.", "r²SCAN puts Cu's and Ag's filled d levels too high, so such a compound's gap is typically 1 to 2 eV too narrow, and can close."], "structure": {"cell": {"a": 9.433, "b": 11.078, "c": 6.079, "beta": 113.72}, "sites": [["Li", "4e", 0, 0.1817, 0.25], ["Ag", "4e", 0, 0.8938, 0.25], ["Zn", "8f", 0.1441, 0.4117, 0.6684], ["F", "8f", 0.0944, 0.2548, 0.5448], ["F", "8f", 0.1105, 0.4439, 0.9642], ["F", "8f", 0.1347, 0.077, 0.1895]], "relaxed_in": "r²SCAN", "starting_structure": "a calculated one from the Alexandria database"}, "values": {"electron_mass_mₑ": 0.57, "electron_masses_by_direction_mₑ": {"along b": 0.56, "across that direction": 0.58}, "electron_density_of_states_mass_mₑ": 0.57, "effective_density_of_conduction_states_at_300_K_per_cm3": 1.1e+19, "conduction_bottom_at": "Γ", "distance_to_the_next_conduction_band_eV": 2.96, "hole_mass_mₑ": "over 50", "hole_masses_by_direction_mₑ": {"at 4° from c": 38, "along b": "over 50", "at 4° from the normal to the bc plane": "over 50"}, "hole_density_of_states_mass_mₑ": 34, "effective_density_of_valence_states_at_300_K_per_cm3": 5e+21, "valence_top_at": "near k = (0.19, 0, −0.24)", "distance_to_the_next_valence_band_eV": 0.0}, "ground_state": {"method": "r²SCAN", "program": "dft", "energy_above_hull_meV_per_atom": 94, "magnetic_order": "none"}, "notes_on_the_results": {"notes": ["Holes, whose edge lies at a point near k = (0.19, 0, −0.24): 37.9 mₑ at 4° from c, 81 along b and 110 at 4° from the normal to the bc plane, with a harmonic mean of 63. Their density-of-states mass, with all bands and valleys, is 34.3 mₑ. At the edge's own wavevector, the next band lies 0.11 eV lower. Among the states within 0.1 eV of the edge, that vertical distance falls to zero."]}, "run_times": {"this_property": ["r²SCAN single point with band energies, 5 runs (20 atoms, 36 k-points): from 10 s (bands at 54 k-points) to 36 s (bands at 320 k-points) on 16 vCPUs (Intel Xeon), summing to 2.0 min.", "r²SCAN single point with band energies (20 atoms, 36 k-points, bands at 1 k-point): 20 s on 4 vCPUs (Intel Xeon).", "BoltzTraP2, band interpolation and Boltzmann transport (20 atoms, 5 bands, 333 irreducible k-points): 5 s on 4 vCPUs (AMD EPYC).", "Together these used 33 vCPU-minutes."]}}